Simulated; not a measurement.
{"formula": "SrHfO3", "space_group": "Pnma", "property": "an insulator's quasiparticle gap, as photoemission measures it", "method": {"name": "G₀W₀, starting from the crystal as relaxed in r²SCAN", "program": "dft", "settings": {"start": "r²SCAN"}, "as_run": ["G₀W₀ from r²SCAN, by the DFT code, on the structure that r²SCAN relaxed in the DFT code, with the screening's full dependence on frequency and without spin–orbit coupling or phonons."], "by_quantity": ["band gap, least direct gap: G₀W₀ from r²SCAN"], "in_general": "One step of many-body perturbation theory corrects a starting functional's band edges for screened exchange and correlation. Excitons, phonons and spin–orbit coupling, which usually lower absorption edges, are left out. Started from r²SCAN it averaged 0.1 eV above 24 simple solids' measured gaps, and started from HSE06 0.3, scattering by 0.2. From r²SCAN, shallow filled d levels left gaps too narrow, by 1.4 eV in CuCl and 0.5 in ZnO, probably partly because our basis is incomplete. The DFT code calculates the quasiparticle levels. Our own scripts extrapolate them in plane waves and k-points, interpolate the corrections onto the crystal's denser bands, and for heavy atoms may estimate spin–orbit coupling from its effect in r²SCAN."}, "notes": ["G₀W₀ from r²SCAN, by the DFT code, on the structure that r²SCAN relaxed in the DFT code, with the screening's full dependence on frequency and without spin–orbit coupling or phonons."], "caution": "Some of these results are doubtful; see the notes after them.", "values": {"band_gap_by_G₀W₀_from_r²SCAN_in_eV": 6.54, "least_direct_gap_by_G₀W₀_from_r²SCAN_in_eV": 6.58, "excess_of_the_least_direct_gap_over_the_band_gap_by_G₀W₀_from_r²SCAN_in_eV": 0.04}, "structure": {"cell": {"a": 5.798, "b": 8.164, "c": 5.768}, "sites": [["Sr", "4c", 0.0264, 0.25, 0.4943], ["Hf", "4a", 0, 0, 0], ["O", "4c", 0.4849, 0.25, 0.5694], ["O", "8d", 0.2176, 0.5365, 0.7175]], "relaxed_in": "r²SCAN", "starting_structure": "a calculated one from the Materials Project"}, "notes_on_the_results": {"notes": ["Band gap by G₀W₀: 6.54 eV, indirect, from the zone-boundary point k = (0.5, 0, 0.5) to Γ. The least direct gap is 6.58 eV, at Γ. Other k-points, in another valley or along a flat band, lie so near an edge in energy that whether the gap is direct is too close to tell. Taken at face value, the valence band is 0.04 eV lower at Γ than at the zone-boundary point k = (0.5, 0, 0.5). In r²SCAN the valence-band top is at Γ, where G₀W₀'s band is too near its own top to tell which is higher. Here k is in the reciprocal axes of the conventional cell.", "In r²SCAN, G₀W₀'s two edge states lie 4.81 eV apart. With bare exact exchange in place of r²SCAN's exchange and correlation they would lie 14.8 eV apart, so screening takes back 8.3 eV. The quasiparticles' weights Z are 0.77 at the top and 0.83 at the bottom.", "Convergence: 27 k-points, with the screening and the empty bands cut off at 100 eV, give an unconverged 6.12 eV. Extrapolating the mesh, from 8 and 27 points, changes that by 0.00 eV. Extrapolating the basis, by runs with harder PAW files and cutoffs of up to 260 eV on a coarser mesh, and by a remainder that is fitted to higher cutoffs in small cells, changes it by +0.42 eV. An edge lies between the mesh's points, where the correction is interpolated. The numerical error is about ±0.09 eV, mostly from the basis.", "Spin–orbit coupling narrows r²SCAN's gap by 0.11 eV. Its effect varies with k, and applied point by point it would leave G₀W₀ with about 6.47 eV."], "on_the_method": {"caveats": ["An edge lies between the mesh's points, where the correction is interpolated. The numerical error is about ±0.09 eV, mostly from the basis."], "uncertainty_of_the_calculation": {"band gap": "0.09 eV"}}}, "run_times": {"this_calculation": ["G₀W₀@r²SCAN quasiparticle energies with their ground state, 4 runs (20 atoms): from 12 s (2 k-points, 728 bands, 100 eV screening cutoff) to 49 s (2 k-points, 1,422 bands, 165 eV screening cutoff) on 4 vCPUs (AMD EPYC), summing to 2.0 min.", "G₀W₀@r²SCAN quasiparticle energies with their ground state, 2 runs (20 atoms): 21 s (3×3×3 k-mesh, 728 bands, 100 eV screening cutoff) and 39 s (2 k-points, 2,707 bands, 260 eV screening cutoff) on 16 vCPUs (AMD EPYC).", "r²SCAN single point with band energies (20 atoms, 36 k-points, bands at 8 k-points): 27 s on 4 vCPUs (AMD EPYC 7R43).", "r²SCAN+SOC single point with band energies (20 atoms, 36 k-points, with a search for the band edges over many further k-points): 23 s on 16 vCPUs (AMD EPYC).", "Together these used 32 vCPU-minutes."]}}